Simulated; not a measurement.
{"formula": "Y8PdGe3Te4", "space_group": "R-3m", "property": "plasma frequency and Fermi velocity", "method": {"name": "r²SCAN+rVV10", "program": "The DFT code and BoltzTraP2 26.3.1", "known_error": "In our tests on 28 metals, its plasma frequencies missed the measured ones by 13% in the median and were mostly too high, most of all in the magnets Fe and FeSn, at 1.7 and 2.6 times the measured."}, "notes": ["BoltzTraP2 interpolated the bands from 1024 irreducible k-points. The sums over the Fermi surface are at 300 K, without spin–orbit coupling. The plasma frequency is Drude's, unscreened. All electrons are taken to have one mean free path λ, which isn't calculated. Correlations that make electrons heavier are left out."], "structure": {"cell": {"a": 8.425, "c": 21.236}, "sites": [["Y", "6c", 0, 0, 0.26], ["Y", "18h", 0.1657, 0.8343, 0.5934], ["Pd", "3a", 0, 0, 0], ["Ge", "9e", 0.5, 0, 0], ["Te", "3b", 0, 0, 0.5], ["Te", "9d", 0.5, 0, 0.5]], "relaxed_in": "r²SCAN+rVV10", "starting_structure": "a calculated one from the Alexandria database"}, "values": {"plasma_frequency_eV": 1.75, "rms_fermi_velocity_1e5_m_per_s": 2.85, "resistivity_times_mean_free_path_1e-16_ohm_m2": 49.5, "lowest_plasma_frequency_eV": 1.72, "highest_plasma_frequency_eV": 1.8, "resistivity_times_mean_free_path_along_best_axis_1e-16_ohm_m2": 46.1, "resistivity_times_mean_free_path_along_worst_axis_1e-16_ohm_m2": 51.4}, "ground_state": {"method": "r²SCAN+rVV10", "program": "dft", "energy_above_hull_meV_per_atom": 57, "magnetic_order": "none"}, "notes_on_the_results": {"notes": ["The plasma frequency is 1.72 eV in the ab plane and 1.80 along c, with a root mean square of 1.75. On their own k-mesh, these sums have 0.39 states per eV and atom at the Fermi level.", "The resistivity times λ is 51.4 × 10⁻¹⁶ Ω m² in the ab plane and 46.1 along c, with a harmonic mean of 49.5."]}, "run_times": {"this_property": ["r²SCAN+rVV10 single point with band energies, 9 runs (16 atoms, 5×5×5 k-mesh): from 14 s (bands at 32 k-points) to 1.8 min (bands at 1,024 k-points) on 16 vCPUs, summing to 9.3 min.", "BoltzTraP2, band interpolation and Boltzmann transport, 5 runs (16 atoms, 6 bands): from 3 s (32 irreducible k-points) to 10 s (1,024 irreducible k-points) on 4 vCPUs (AMD EPYC), summing to 24 s.", "Together these used 2.5 vCPU-hours."]}}